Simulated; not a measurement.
{"formula": "Y6As3PSe2", "space_group": "C2/m", "property": "plasma frequency and Fermi velocity", "method": {"name": "r²SCAN", "program": "The DFT code and BoltzTraP2 26.3.1", "known_error": "In our tests on 28 metals, its plasma frequencies missed the measured ones by 13% in the median and were mostly too high, most of all in the magnets Fe and FeSn, at 1.7 and 2.6 times the measured."}, "notes": ["BoltzTraP2 interpolated the bands from 614 irreducible k-points. The sums over the Fermi surface are at 300 K, without spin–orbit coupling. The plasma frequency is Drude's, unscreened. All electrons are taken to have one mean free path λ, which isn't calculated. Correlations that make electrons heavier are left out."], "values": {"plasma_frequency_eV": 4.12, "rms_fermi_velocity_1e5_m_per_s": 7.89, "resistivity_times_mean_free_path_1e-16_ohm_m2": 23.4, "lowest_plasma_frequency_eV": 3.99, "highest_plasma_frequency_eV": 4.25, "resistivity_times_mean_free_path_along_best_axis_1e-16_ohm_m2": 21.9, "resistivity_times_mean_free_path_along_worst_axis_1e-16_ohm_m2": 24.5}, "structure": {"cell": {"a": 17.81, "b": 4.082, "c": 8.183, "beta": 103.17}, "sites": [["Y", "4i", 0.1627, 0, 0.0904], ["Y", "4i", 0.1633, 0, 0.5743], ["Y", "4i", 0.4976, 0, 0.7421], ["As", "2a", 0, 0, 0], ["As", "4i", 0.3313, 0, 0.6663], ["P", "2c", 0, 0, 0.5], ["Se", "4i", 0.3325, 0, 0.1644]], "relaxed_in": "r²SCAN", "starting_structure": "a calculated one from the Alexandria database"}, "ground_state": {"method": "r²SCAN", "program": "dft", "energy_above_hull_meV_per_atom": 9, "magnetic_order": "none"}, "notes_on_the_results": {"notes": ["The plasma frequency is 4.25 eV along b, 4.12 at 4° from the normal to the bc plane and 3.99 at 4° from c, with a root mean square of 4.12. On their own k-mesh, these sums have 0.25 states per eV and atom at the Fermi level.", "The resistivity times λ is 21.9 × 10⁻¹⁶ Ω m² along b, 23.9 at 6° from the normal to the bc plane and 24.5 at 6° from c, with a harmonic mean of 23.4."]}, "run_times": {"this_property": ["r²SCAN single point with band energies, 5 runs (12 atoms, 160 k-points): from 15 s (bands at 82 k-points) to 31 s (bands at 614 k-points) on 16 vCPUs (AMD EPYC), summing to 1.8 min.", "BoltzTraP2, band interpolation and Boltzmann transport, 3 runs (12 atoms, 4 bands): from 4 s (205 irreducible k-points) to 7 s (614 irreducible k-points) on 4 vCPUs (AMD EPYC), summing to 16 s.", "Together these used 30 vCPU-minutes."]}}